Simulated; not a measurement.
{"formula": "C2H7N3O3", "space_group": "Pna2_1", "property": "effective masses", "method": {"name": "r²SCAN+rVV10 without spin–orbit coupling or phonons, as the bare bands' conductivity masses, averaged over each edge's carriers at 300 K", "program": "The DFT code and BoltzTraP2 26.3.1"}, "notes": ["A carrier's mass is the harmonic mean over directions.", "The distance to the next band is the least at one k-point, among the states within 0.1 eV of the edge.", "Values are capped at 50 mₑ. A heavier mass is only rough, and the interpolation's noise can make it far too light.", "Coordinates of k are in the reciprocal axes of the conventional cell.", "The remaining notes are on the crystal's structure and ground state.", "In a crystal of molecules, the gap in r²SCAN+rVV10 was typically 35 to 45% narrower than by G₀W₀ in our tests."], "values": {"electron_mass_mₑ": 7.6, "electron_masses_by_direction_mₑ": {"along b": 3.3, "along c": 22, "along a": 22}, "electron_density_of_states_mass_mₑ": 8.8, "effective_density_of_conduction_states_at_300_K_per_cm3": 6.6e+20, "conduction_bottom_at": "near k = (0.5, 0.5, 0.3)", "distance_to_the_next_conduction_band_eV": 0.0, "hole_mass_mₑ": 6.8, "hole_masses_by_direction_mₑ": {"along b": 2.5, "along c": 38, "along a": "over 50"}, "hole_density_of_states_mass_mₑ": 10, "effective_density_of_valence_states_at_300_K_per_cm3": 7.9e+20, "valence_top_at": "Γ", "distance_to_the_next_valence_band_eV": 0.0}, "structure": {"cell": {"a": 17.615, "b": 3.527, "c": 7.687}, "sites": [["C", "4a", 0.1058, 0.0465, 0], ["C", "4a", 0.172, 0.9498, 0.8977], ["H", "4a", 0.0363, 0.6229, 0.6165], ["H", "4a", 0.0511, 0.3027, 0.4539], ["H", "4a", 0.057, 0.1541, 0.9313], ["H", "4a", 0.1104, 0.6569, 0.4782], ["H", "4a", 0.1097, 0.3087, 0.6311], ["H", "4a", 0.236, 0.7273, 0.0969], ["H", "4a", 0.2257, 0.1968, 0.3877], ["O", "4a", 0.032, 0.0797, 0.2408], ["O", "4a", 0.1495, 0.8756, 0.2692], ["O", "4a", 0.1691, 0.0146, 0.7367], ["N", "4a", 0.0764, 0.4727, 0.5467], ["N", "4a", 0.097, -0.0003, 0.17], ["N", "4a", 0.2331, 0.7919, 0.9689]], "relaxed_in": "r²SCAN+rVV10", "starting_structure": "a measured one from the Crystallography Open Database"}, "ground_state": {"method": "r²SCAN+rVV10", "program": "dft", "energy_above_hull_meV_per_atom": 269, "magnetic_order": "none"}, "notes_on_the_results": {"notes": ["Holes, whose edge lies at Γ: 2.48 mₑ along b, 37.6 along c and 130 along a, with a harmonic mean of 6.85. Their density-of-states mass, with all bands and valleys, is 9.99 mₑ. At the edge's own wavevector, the next band lies 0.02 eV lower. Among the states within 0.1 eV of the edge, that vertical distance falls to zero.", "The remaining notes are on the crystal's structure and ground state.", "Its volume ends 6% smaller than in the measured structure from which it began. The calculation leaves out thermal and zero-point expansion."], "on_the_method": {"known_error": "We have no test on crystals of molecules or on bands as narrow as its electrons' and holes', whose masses depend strongly on the functional, and whose real carriers often hop as small polarons."}}, "run_times": {"this_property": ["r²SCAN+rVV10 single point with band energies, 6 runs (60 atoms, 20 k-points): from 10 s (bands at 1 k-point) to 73 s (bands at 320 k-points) on 16 vCPUs, summing to 3.8 min.", "BoltzTraP2, band interpolation and Boltzmann transport (60 atoms, 8 bands, 163 irreducible k-points): 4 s on 4 vCPUs (AMD EPYC).", "Together these used 61 vCPU-minutes."]}}